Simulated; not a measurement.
{"formula": "K2PdCl6", "space_group": "Fm-3m", "property": "dielectric response", "method": {"name": "r²SCAN perturbation theory, at 0 K", "program": "dft", "known_error": "In our tests against measurements, in r²SCAN, electronic permittivities under 5, in transition metals' compounds, were typically 10% off (4 crystals), and static ones under 20 were 4% off (85, mostly measured at room temperature)."}, "notes": ["In our tests on crystals that have gaps under 1.5 eV and no Pb or Bi, the electronic permittivity was up to 40% off.", "The indices and the reflectance, at normal incidence, hold well below the gap and above the vibrations, and the polarisability is by Clausius and Mossotti's relation.", "Tensors have x along a and y in the plane of a and b, and a Born tensor is that of the atom at its site's listed position, with a row for each direction of the field.", "The listed frequencies are harmonic, at Γ and transverse, with each degenerate set given once, and a negative one is imaginary. Stability away from Γ wasn't calculated.", "The remaining notes are on the crystal's structure and ground state.", "In our tests on compounds of Rh, Ir, Pd, Pt or Au with oxygen or a halogen, the gap in r²SCAN was typically 30 to 50% narrower than HSE06's, which may itself be too wide."], "caution": "Some of these results are doubtful; see the notes after them.", "values": {"static_permittivity": 7.56, "electronic_permittivity": 3.61, "ionic_permittivity": 3.96, "refractive_index": 1.9, "principal_refractive_indices": [1.9, 1.9, 1.9], "birefringence": 0.0, "reflectance_below_the_gap": 0.096, "electronic_polarisability_Å3_per_formula_unit": 25.8, "static_permittivity_tensor": [[7.56, 0, 0], [0, 7.56, 0], [0, 0, 7.56]], "electronic_permittivity_tensor": [[3.61, 0, 0], [0, 3.61, 0], [0, 0, 3.61]], "born_charges_e": [{"site": "K", "mean": 1.22}, {"site": "Pd", "mean": 1.41}, {"site": "Cl", "mean": -0.64, "tensor": [[-1.46, 0, 0], [0, -0.23, 0], [0, 0, -0.23]]}], "infrared_active_frequencies_cm-1": [74, 186, 344], "permittivity_that_each_adds": [3.73, 0.01, 0.22], "other_optical_frequencies_cm-1": [-13, 75, 133, 162, 287, 321], "highest_polar_longitudinal_frequency_cm-1": 355}, "structure": {"cell": {"a": 9.758}, "sites": [["K", "8c", 0.25, 0.25, 0.25], ["Pd", "4a", 0, 0, 0], ["Cl", "24e", 0.2385, 0, 0]], "relaxed_in": "r²SCAN", "starting_structure": "a measured one from the Crystallography Open Database"}, "ground_state": {"method": "r²SCAN", "program": "dft", "energy_above_hull_meV_per_atom": 0, "magnetic_order": "none"}, "notes_on_the_results": {"notes": ["The least direct gap is only 1.35 eV in r²SCAN, whose gaps are usually too narrow, so the electronic permittivity and the figures that grow with it may be too large. In our tests r²SCAN's ε∞ was 7% above measurement in GaAs, but 29% in Cu₂O, whose band edge has d states.", "Of the 3.96 that the ions add to the mean permittivity, 3.73 comes from the vibration at 74 cm⁻¹ (kinetic energy 80% K and 12% Cl).", "The lowest optical vibration's kinetic energy is 100% Cl, and the highest one's 54% Cl and 46% Pd.", "The lowest frequency is too near zero to tell whether the crystal would distort, since for such a vibration a real one under 21 cm⁻¹ can't be told from an imaginary one.", "The structure's symmetry forbids piezoelectricity."]}, "run_times": {"this_property": ["r²SCAN DFPT Γ-point phonons, permittivity and Born charges with their ground state (9 atoms, 5×5×5 k-mesh, further k-points of its own for the field's response): 22 s on 16 vCPUs (AMD EPYC)."]}}